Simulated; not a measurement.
{"formula": "Rb2NpO2Br4", "space_group": "C2/m", "property": "Bader charges", "method": {"name": "r²SCAN+U (U = 1 eV on Np), with Bader's analysis of the density", "program": "our DFT code", "known_error": "In our tests on over 100 crystals, our DFT code's and VASP's mean charges of an element differed by 0.01 e in the median, and by about 0.3 e at most, in perchlorates, where our DFT code's match a calculation with all the electrons."}, "notes": ["A Bader charge is not an oxidation state: in a salt it's usually smaller, and in an alloy it also counts how the atoms share the space.", "Our own script averages the atoms' charges, and gives any maximum of the density on a bond between two like atoms of a non-metal or metalloid to those atoms.", "The values leave out spin–orbit coupling.", "The remaining notes are on the crystal's structure and ground state.", "The ground state's moments on neptunium are the spins alone, without the orbital moments that spin–orbit coupling brings. The real moments on neptunium, and their order, may be quite different, or they may vanish.", "With spin–orbit coupling a gap in r²SCAN+U is usually too narrow, so it needn't be nearer the real one than the gap without.", "r²SCAN+U can choose the wrong magnetic order, or give one to a crystal that really has none."], "caution": "The crystal's structure or ground state is in some doubt; see the notes after the results.", "values": {"mean_charges_e": {"Rb": 0.87, "Np": 2.62, "O": -0.86, "Br": -0.66}, "mean_basin_volumes_Å3": {"Rb": 29.7, "Np": 16.7, "O": 20.3, "Br": 41.7}}, "structure": {"cell": {"a": 12.138, "b": 7.912, "c": 5.956, "beta": 92.73}, "sites": [["Rb", "4i", 0.3497, 0, 0.244], ["Np", "2a", 0, 0, 0], ["O", "4i", 0.1088, 0, 0.8189], ["Br", "8j", 0.1117, 0.2572, 0.2511]], "relaxed_in": "r²SCAN+U (U = 1 eV on Np)", "starting_structure": "a calculated one, made by putting other elements into a structure from the Materials Project or the Crystallography Open Database and relaxing it with the learned potential PET-OMat"}, "ground_state": {"method": "r²SCAN+U", "program": "our DFT code", "energy_above_hull_meV_per_atom": 40, "magnetic_order": "antiferromagnetic", "kind_of_order_is_decided_in_this_method": false}, "notes_on_the_results": {"notes": ["The remaining notes are on the crystal's structure and ground state.", "Another structure of this formula, one built by analogy with a form of Cs₂UO₂Br₄, in space group P2_1/c, lies 11 meV per atom below the crystal.", "The magnetic order is undecided, since the lowest states are too close to rank with confidence.", "The gap depends on the order: in r²SCAN+U and on the same k-points, another state, with a net moment of 1.0 μB per formula unit, has a gap that is 0.09 eV narrower."]}, "run_times": {"this_property": ["Our DFT code, r²SCAN+U single point with Bader charges (18 atoms, 90 k-points, spin-polarised): 45 s on 16 vCPUs (AMD EPYC)."]}}